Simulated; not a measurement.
{"formula": "TlCr2Se4", "space_group": "P2/m", "property": "plasma frequency and Fermi velocity", "method": {"name": "r²SCAN+rVV10", "program": "The DFT code and BoltzTraP2 26.3.1", "known_error": "In our tests on 28 metals, its plasma frequencies missed the measured ones by 13% in the median and were mostly too high, most of all in the magnets Fe and FeSn, at 1.7 and 2.6 times the measured."}, "notes": ["BoltzTraP2 interpolated the bands from 320 irreducible k-points. The sums over the Fermi surface are at 300 K, without spin–orbit coupling. The plasma frequency is Drude's, unscreened. All electrons are taken to have one mean free path λ, which isn't calculated. Correlations that make electrons heavier are left out.", "These are the figures of the magnetic order that is given, and can change much with that order.", "The remaining notes are on the crystal's structure and ground state.", "Without a U, r²SCAN+rVV10 can turn an insulating sulfide or selenide with moments into a metal, as r²SCAN did GaV₄S₈ in our tests, though most such metals had no gap in HSE06 either.", "r²SCAN+rVV10 can give a metal moments that are too large, or that the real one lacks, and can choose the wrong order."], "structure": {"cell": {"a": 6.182, "b": 3.627, "c": 7.733, "beta": 90.51}, "sites": [["Tl", "1a", 0, 0, 0], ["Cr", "1c", 0, 0, 0.5], ["Cr", "1h", 0.5, 0.5, 0.5], ["Se", "2m", 0.3342, 0, 0.3161], ["Se", "2n", 0.1674, 0.5, 0.6834]], "relaxed_in": "r²SCAN+rVV10", "starting_structure": "a calculated one, made by putting other elements into a structure from the Materials Project or the Crystallography Open Database and relaxing it with the learned potential PET-OMat"}, "values": {"plasma_frequency_eV": 1.94, "rms_fermi_velocity_1e5_m_per_s": 3.39, "resistivity_times_mean_free_path_1e-16_ohm_m2": 45.8, "lowest_plasma_frequency_eV": 1.28, "highest_plasma_frequency_eV": 2.46, "resistivity_times_mean_free_path_along_best_axis_1e-16_ohm_m2": 28.5, "resistivity_times_mean_free_path_along_worst_axis_1e-16_ohm_m2": 113, "spin_polarisation_of_current_percent": 36}, "ground_state": {"method": "r²SCAN+rVV10", "program": "dft", "energy_above_hull_meV_per_atom": 33, "magnetic_order": "ferromagnetic"}, "notes_on_the_results": {"notes": ["The plasma frequency is 2.46 eV along b, 1.89 at 2° from the normal to the bc plane and 1.28 at 2° from c, with a root mean square of 1.94.", "The resistivity times λ is 28.5 × 10⁻¹⁶ Ω m² along b, 46.4 at 2° from the normal to the bc plane and 113 at 2° from c, with a harmonic mean of 45.8.", "The mean plasma frequency is 1.60 eV for the majority spin and 1.09 eV for the minority spin, which add in squares. In these sums the two spins have 0.22 and 0.09 states per eV and atom, with root-mean-square velocities of 3.34 and 3.51 × 10⁵ m/s. With one relaxation time, the current's spin polarisation is 36%, in favour of the majority spin."]}, "run_times": {"this_property": ["r²SCAN+rVV10 single point with band energies, 3 runs (7 atoms, 512 k-points, spin-polarised): from 20 s (bands at 126 k-points) to 38 s (bands at 320 k-points) on 16 vCPUs, summing to 95 s.", "BoltzTraP2, band interpolation and Boltzmann transport, 2 runs (7 atoms, 7 bands): 2 s (126 irreducible k-points) and 2 s (320 irreducible k-points) on 4 vCPUs (AMD EPYC).", "Together these used 26 vCPU-minutes."]}}